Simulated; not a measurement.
{"formula": "CdBeS2", "space_group": "I-42d", "property": "point defect", "of": {"defect": "N on S's site"}, "method": {"name": "r²SCAN supercell at one k-point, searched from several starting structures in PBEsol, corrected for its size, and set against HSE06's band edges", "program": "VASP 6.6.1, with our DFT code for the band edges and the permittivity, and pydefect 0.10.1 for the correction", "known_error": "Twenty-four acceptors' levels were 0.26 eV from measured ones on average, and mostly too deep, and localised holes were up to 0.8 eV too deep; formation energies were 0.5 eV off for Schottky and Frenkel pairs, nearly all in halides, and a like calculation of neutral oxygen vacancies was 0.8 eV off."}, "notes": ["Charges from +3 to −1 were calculated, in a supercell of 48 atoms whose images lie 10.0 Å apart. There, at one mean-value k-point, away from Γ, VASP relaxed 18 defect structures with PBEsol, and then, with r²SCAN, the best at each charge that the defect held. A relaxation stops, often at its first step in the second functional, once it is predicted to gain under 4 meV more in the first or 8 meV in the second, and that gain is counted. One that runs out of steps may have up to 50 meV left. The size correction (after Kumagai and Oba) uses a static permittivity of 8.9 to 9.0 by axis.", "N₂ is taken as no richer than at 1000 K and 1 bar, and all else is at 0 K.", "The remaining notes are on the crystal's structure and ground state.", "The gap in r²SCAN is typically 20 to 30% too narrow, by our tests."], "caution": "Some of these results are doubtful; see the notes after them.", "values": {"host_band_gap_eV": 3.52, "stable_charges": [2, 1, 0, -1], "transition_levels": [{"charges": "+2/+1", "above_valence_band_eV": 0.34, "below_conduction_band_eV": 3.19}, {"charges": "+1/0", "above_valence_band_eV": 0.49, "below_conduction_band_eV": 3.04}, {"charges": "0/-1", "above_valence_band_eV": 0.68, "below_conduction_band_eV": 2.84, "kind": "hole localised at the defect"}], "formation_energy_with_fermi_level_at_valence_band_top_eV": {"+3": 2.52, "+2": 2.25, "+1": 2.59, "0": 3.08, "-1": 3.76}, "formation_energy_with_fermi_level_in_mid_gap_eV": 2.0, "growth_for_these_energies": {"favours_the_defect": "most", "chemical_potentials_from_elements_at_0_K_eV": {"N": -1.03, "S": -1.1}, "in_equilibrium_with": ["the phases into which the crystal would decompose, in its place", "N₂ gas at 1000 K and 1 bar", "solid BeS from the Materials Project", "solid Be₃N₂ from the Materials Project"]}, "unpaired_electrons": {"+2": 1, "+1": 0, "0": 1, "-1": 0}}, "structure": {"cell": {"a": 5.47, "c": 10.183}, "sites": [["Cd", "4a", 0, 0, 0], ["Be", "4b", 0, 0, 0.5], ["S", "8d", 0.3137, 0.25, 0.125]], "relaxed_in": "r²SCAN", "starting_structure": "a calculated one from the Alexandria database"}, "ground_state": {"method": "r²SCAN", "program": "our DFT code", "energy_above_hull_meV_per_atom": 36, "magnetic_order": "none"}, "notes_on_the_results": {"notes": ["Aligned by the mean electrostatic potential, HSE06's valence-band top lies 0.42 eV below r²SCAN's, and its conduction-band bottom 0.12 eV above r²SCAN's, whose gap is 2.98 eV with the supercell's settings. Unless it is said below, a deep level stays put while those edges move, so its depth changes by that edge's shift.", "At the level (0/−1) the hole is localised on a single N (one with 2 Be and 2 Cd neighbours). Its energy is taken from the orbital that it empties, in the distorted cell with that orbital filled, since r²SCAN would spread it out, and moves with the valence-band top from r²SCAN to HSE06. In our tests holes that spread this far over their neighbours came out 0.2 to 0.3 eV too deep in a cell of the usual size.", "At a charge of −1, it has 2 Be at 1.64 Å and 2 Cd at 2.23 Å, where S had 2 Be at 2.13 Å and 2 Cd at 2.54 Å. At a charge of +1, it has 2 Be at 1.69 to 1.73 Å, 1 S at 1.82 Å and 1 Cd at 2.33 Å, where S had 2 Be at 2.13 Å and 2 Cd at 2.54 Å (of which 1 Cd is now 3.87 Å away), and lies 0.9 Å off the site, and one S atom has moved 0.8 Å towards the defect's site. At a charge of +2, with one unpaired electron and 66% of the atoms' spin on one N, it has 1 Be at 1.61 Å, 1 S at 1.65 Å and 1 Cd at 2.41 Å, where S had 2 Be at 2.13 Å and 2 Cd at 2.54 Å (of which 1 Cd is now 4.44 Å away and 1 Be is now 3.79 Å away), and lies 1.7 Å off the site. At a charge of 0 the defect has the localised hole. 50% of its orbital is on one N, with 8% on one Cd and 6% on one S nearby. The N's 2 bonds to Be, of 1.64 Å, lengthen by 0.05 Å, and its 2 bonds to Cd, of 2.23 Å, lengthen by between 0.07 and 0.21 Å.", "These energies put the crystal 36 meV per atom above its competing phases of other formulas, so it is taken as level with them, which narrows the chemical potentials' range or fixes them.", "The following capture's numbers are only for information, and aren't settled, since the carrier is loosely trapped, and in GaN such a one's emission came out 0.8 eV too low. At a charge of 0 the defect can capture an electron from the conduction-band bottom, which frees 2.84 eV. The atoms then move, by 2.2 amu^½ Å in mass-weighted distance, and give 0.48 eV to phonons, so the emission peaks at 2.36 eV. Of that relaxation, 0.16 eV is the correction for the cell's size, mostly for the ions' polarisation beyond it. The motion and its forces are only those within the cell. By the forces that set off that motion, the phonons' mean energy is 54 meV, and so the Huang–Rhys factor is 8.9. That makes the band 0.38 eV wide at half its height in the cold, and 0.43 eV at 300 K. The two states' parabolas cross 2.9 eV up, which is the classical barrier to capture without light. Any error in HSE06's gap passes into these energies.", "At a charge of +3, where it isn't stable, the last carriers may be the band's own, which only so small a cell holds near the defect. The level (+2/+1) lies inside r²SCAN's own valence band, and would leave the gap if it moved with that edge to HSE06's. The charges +1 and 0 are stable by 0.10 eV at most, which is within this method's error, so they may not all be stable. Only the nearest neighbours are listed, so longer bonds may be left out. HSE06 often makes so wide a gap too narrow, by a few tenths of an eV or, in the widest, by over 2 eV, so levels may lie further from one edge or both than is given, and one just inside the true gap may be missed. The edges' error also passes into the formation energies of charged states, and of those with a shallow or localised carrier."]}, "run_times": {"this_property": ["Our DFT code, r²SCAN single point (8 atoms, 75 k-points): 7 s on 4 vCPUs (Intel Xeon).", "Our DFT code, HSE06 single point (8 atoms, 75 k-points): 28 s on 16 vCPUs (Intel Xeon).", "Our DFT code, r²SCAN single point with band energies (8 atoms, 147 k-points, bands at 4 k-points): 8 s on 4 vCPUs (Intel Xeon).", "Our DFT code, r²SCAN DFPT Γ-point phonons, permittivity and Born charges with their ground state (8 atoms, 5×5×5 k-mesh, further k-points of its own for the field's response): 19 s on 16 vCPUs (AMD EPYC).", "pydefect, finite-size charge corrections, 28 runs: 2 to 5 s each on 4 vCPUs, summing to 71 s.", "Its runs, timed or not, include those on the perfect crystal, and any on an element, but not those behind its hull of competing phases."]}}